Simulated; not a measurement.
{"formula": "LaZn2Al3", "space_group": "P6/mmm", "property": "orbital make-up of the electronic states", "method": {"name": "r²SCAN, with Löwdin's projections of the states", "program": "our DFT code", "known_error": "In our tests on 61 crystals, our DFT code and VASP agreed within 0.05 eV on a centre and 1 point on a share nine times in ten, but another choice of orbitals often changes a share by 10 to 60% of itself, and typically moves a centre by 0.1 eV, or by 0.3 for an early metal's d and 0.7 for a metal's p."}, "notes": ["Our DFT code projects the states on free atoms' orbitals, made orthogonal by Löwdin's method, and our own script averages over energy, so counts and shares are approximate.", "A shell's centre is the mean energy of the middle 80% of its filled states, over all its element's atoms, and its marks are the means around their 10% and 90% points. Its count includes its share of the bonds, so a formally empty shell has one too.", "In our tests against measurement (in arXiv:1505.05245 and arXiv:2007.11150), r²SCAN put the d states of Zn and Cd 1.6 to 3.2 eV too high.", "Energies are from the Fermi level, and states are counted down to −12 eV, or −17 for La 5d, Zn 3d and Al 3p. A shell may have gaps between its marks, so its centre is a mean and needn't be a level. Weight in a distant band can pull a mark far out, and the centre too.", "Densities of states are of both spins, and are converged to about 5%, except beside narrow peaks and in dips. Those at the Fermi level are averaged over about 0.1 eV, so beside a steep edge they take in its tail.", "The rest of the states lies in shells that aren't named, such as most elements' outer s, or in no orbital, as between the atoms. Most metals' empty p shells aren't projected on, so their neighbours' counts and shares take in part of that weight.", "The d shell of La is wide enough to take in part of the neighbours' states, so its weight in the filled states and at the Fermi level can be too high.", "The f shell of La is empty in the free atom, so its count is mixed in from other states, and its weight in the filled states and at the Fermi level depends much on the projection."], "structure": {"cell": {"a": 5.611, "c": 4.184}, "sites": [["La", "1a", 0, 0, 0], ["Zn", "2c", "1/3", "2/3", 0], ["Al", "3g", 0.5, 0, 0.5]], "relaxed_in": "r²SCAN", "starting_structure": "a calculated one from the Alexandria database"}, "values": {"filled_shells": {"La 5d": {"electrons_per_atom": 2.5, "centre_eV": -2.41, "lower_mark_eV": -6.6, "upper_mark_eV": -0.3}, "La 4f": {"electrons_per_atom": 0.2, "centre_eV": -1.27, "lower_mark_eV": -4.7, "upper_mark_eV": -0.1}, "Zn 3d": {"electrons_per_atom": 9.9, "centre_eV": -8.02, "lower_mark_eV": -8.3, "upper_mark_eV": -7.7}, "Al 3p": {"electrons_per_atom": 2.5, "centre_eV": -3.59, "lower_mark_eV": -7.9, "upper_mark_eV": -0.9}}, "states_at_the_fermi_level_per_eV_per_atom": 0.49, "mean_states_per_eV_per_atom_in_ranges_from_the_fermi_level": {"−1.5 to 0 eV": 0.35, "−0.3 to 0 eV": 0.46, "0 to 0.3 eV": 0.36, "0 to 1.5 eV": 0.48}, "shares_at_the_fermi_level_percent": {"Al 3p": 33, "La 5d": 27, "La 4f": 6, "Zn 3d": 1, "the rest": 33}, "states_at_the_fermi_level_per_eV_per_atom_of_its_element": {"La 5d": 0.8, "La 4f": 0.17, "Zn 3d": 0.017, "Al 3p": 0.32}}, "ground_state": {"method": "r²SCAN", "program": "our DFT code", "energy_above_hull_meV_per_atom": 58, "magnetic_order": "none"}, "notes_on_the_results": {"notes": ["Within 1.5 eV of the Fermi level the density of states, per eV and atom and averaged over about 0.1 eV, is highest (0.68) at +1.05 eV. Within 1.5 eV of the Fermi level it is lowest (0.27) at −1.00 eV."]}, "run_times": {"this_property": ["Our DFT code, r²SCAN single point with density of states (6 atoms, 441 k-points, 3,136-point k-mesh for the density of states): 18 s on 4 vCPUs (AMD EPYC)."]}}